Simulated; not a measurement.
{"formula": "C6H3ClN3S2Se2", "space_group": "P2_12_12_1", "property": "magnetic ground state among collinear orders", "method": {"name": "r²SCAN+rVV10", "program": "dft", "known_error": "On insulators without a U in our tests, it told rightly whether a magnet has a net moment or is an antiferromagnet in 124 of 135, missed measured ordered moments by 0.4 μB on average, and gave an order to 9 of 22 that really have none. Its competing phases and elements may have used any of our builds. Put on one zero, their energies agreed within 0.13 meV per atom in nine of ten, but about one magnetic run in fifty ended in another state."}, "notes": ["The moments are spins alone, and a site's is that within a sphere whose radius is about 0.4 of its atom's shortest bond.", "A label such as C1 counts that element's sites, in the structure's order."], "caution": "Some of these results are doubtful; see the notes after them.", "structure": {"cell": {"a": 4.121, "b": 14.904, "c": 15.939}, "sites": [["C", "4a", 0.0155, 0.0951, 0.3045], ["C", "4a", 0.0613, 0.8623, 0.4576], ["C", "4a", 0.1291, 0.5174, 0.0659], ["C", "4a", 0.1338, 0.5958, 0.1177], ["C", "4a", 0.1845, 0.0201, 0.2778], ["C", "4a", 0.2066, 0.9429, 0.3307], ["H", "4a", 0.0344, 0.3059, 0.0785], ["H", "4a", 0.0817, 0.3728, 0.986], ["H", "4a", 0.1866, 0.1515, 0.9741], ["N", "4a", 0.0452, 0.9434, 0.4068], ["N", "4a", 0.1248, 0.128, 0.8096], ["N", "4a", 0.2127, 0.487, 0.4948], ["Se", "4a", 0.112, 0.9902, 0.6735], ["Se", "4a", 0.1463, 0.3047, 0.5727], ["S", "4a", 0.0518, 0.6272, 0.7831], ["S", "4a", 0.0264, 0.3956, 0.4619], ["Cl", "4a", -0.0113, 0.1881, 0.2406]], "relaxed_in": "r²SCAN+rVV10", "starting_structure": "a measured one from the Crystallography Open Database"}, "values": {"magnetic_order": "antiferromagnetic", "kind_of_order_is_decided_in_this_method": true, "net_moment_μB_per_formula_unit": 0.0, "site_moments_μB": {"C1": [0.04, -0.04], "C3": [0.02, -0.02], "C4": [0.08, -0.08], "C5": [0.08, -0.08], "C6": [0.02, -0.02], "N1": [0.01, -0.01], "N2": [0.06, -0.06], "N3": [0.06, -0.06], "Se1": [0.03, -0.03], "Se2": [0.03, -0.03], "S1": [0.03, -0.03], "S2": [0.03, -0.03]}, "list_of_orders": [{"order": "the ground state's order (spins opposed in none of the C4–C5 pairs at 3.46 Å, all of the C5–N3 pairs at 4.69 Å, none of the C4–N2 pairs at 5.23 Å and all of the C4–N3 pairs at 6.28 Å)", "energy_meV_per_magnetic_atom": -1.6}, {"order": "spins opposed in none of the C4–C5 pairs at 3.46 Å, half of the C5–N3 pairs at 4.69 Å, half of the C4–N2 pairs at 5.23 Å and all of the C4–N3 pairs at 6.28 Å", "energy_meV_per_magnetic_atom": -1.2}, {"order": "spins opposed in none of the C4–C5 pairs at 3.46 Å, half of the C5–N3 pairs at 4.69 Å, half of the C4–N2 pairs at 5.23 Å and none of the C4–N3 pairs at 6.28 Å", "energy_meV_per_magnetic_atom": -1.0}, {"order": "parallel spins", "energy_meV_per_magnetic_atom": 0}]}, "ground_state": {"method": "r²SCAN+rVV10", "program": "dft", "energy_above_hull_meV_per_atom": 355}, "notes_on_the_results": {"notes": ["By their coarse meshes of k-points, the list's energies can be several meV off.", "Another structure of this formula, in space group P2_1/c, made of separate C₆H₃N₃Se₂S₂Cl molecules whose atoms are bonded differently, lies 14 meV per atom below the crystal.", "Spins are parallel out to 4.65 Å, and opposed in all of the C5–N3 pairs at 4.67 Å and in all at 5.03 Å. Each spin is spread over several atoms or lies between them. The spin density's absolute value adds up to 1.34 μB per formula unit, and the moments within atomic spheres, without their signs, to 0.49. The state that counts as parallel spins has a net moment of 1.00 μB per formula unit, though part of that state's own spin density is opposed, so that its absolute value adds up to 1.43.", "This is the lowest state found from 27 collinear starts. The list's distances and energies, per magnetic atom, are from rougher runs with fewer k-points, on the structure relaxed from parallel spins. With the two compared states relaxed and with the full k-points, this state lies 1.1 meV per magnetic atom below parallel spins. Most of the moment lies outside the spheres of the atoms that count as magnetic, so these energies aren't couplings between those atoms' spins. The list leaves out the starts that lost their opposed spins, or that were compared only on other k-points, and some higher states. On the structure relaxed from parallel spins, this order lies 1.0 meV per magnetic atom below them with the full k-points, and 1.0 below them with a finer mesh. The atoms that count as magnetic here are 1/3 of the C and 2/3 of the N.", "In r²SCAN+rVV10, a gap as narrow as this crystal's is often half the real one, or less."]}}